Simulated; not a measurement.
{"formula": "C12H24Br2FeN24O6", "space_group": "P-1", "property": "orbital make-up of the electronic states", "method": {"name": "r²SCAN+rVV10, with Löwdin's projections of the states", "program": "our DFT code", "known_error": "In our tests on 61 crystals, our DFT code and VASP agreed within 0.05 eV on a centre and 1 point on a share nine times in ten, but another choice of orbitals often changes a share by 10 to 60% of itself, and typically moves a centre by 0.1 eV, or by 0.3 for an early metal's d and 0.7 for a metal's p."}, "notes": ["Our DFT code projects the states on free atoms' orbitals, made orthogonal by Löwdin's method, and our own script averages over energy, so counts and shares are approximate.", "A shell's centre is the mean energy of the middle 80% of its filled states, over all its element's atoms, and its marks are the means around their 10% and 90% points. Its count includes its share of the bonds, so a formally empty shell has one too.", "Energies are from the valence-band top, and states are counted down to −12 eV. A shell may have gaps between its marks, so its centre is a mean and needn't be a level. Weight in a distant band can pull a mark far out, and the centre too.", "The shares of the highest filled and the lowest empty state are means over any states that are degenerate with them. Those within 0.3 eV can differ, since a flatter band nearby can outweigh that state.", "The rest of the states lies in shells that aren't named, such as most elements' outer s, or in no orbital, as between the atoms. Most metals' empty p shells aren't projected on, so their neighbours' counts and shares take in part of that weight.", "These states are calculated without spin–orbit coupling, which would split Br 4p."], "caution": "Some of these results are doubtful; see the notes after them.", "structure": {"cell": {"a": 7.188, "b": 8.122, "c": 12.306, "alpha": 77.65, "beta": 75.57, "gamma": 88.95}, "sites": [["Fe", "1a", 0, 0, 0], ["C", "2i", 0.0678, 0.9676, 0.6705], ["C", "2i", 0.1343, 0.1638, 0.7538], ["C", "2i", 0.2656, 0.2662, 0.01], ["C", "2i", 0.4689, 0.7864, 0.1089], ["C", "2i", 0.4751, 0.1516, 0.2816], ["C", "2i", 0.4868, 0.6215, 0.655], ["O", "2i", -0.0025, 0.5104, 0.1349], ["O", "2i", 0.0794, 0.4425, 0.3411], ["O", "2i", 0.1481, 0.7951, 0.9971], ["N", "2i", 0.0063, 0.0833, 0.2199], ["N", "2i", 0.0379, 0.0397, 0.8333], ["N", "2i", 0.1589, 0.1228, 0.6501], ["N", "2i", 0.2365, 0.1309, 0.9732], ["N", "2i", 0.2717, 0.2199, 0.5514], ["N", "2i", 0.2959, 0.1409, 0.4729], ["N", "2i", 0.3785, 0.6029, 0.7591], ["N", "2i", 0.4013, 0.7471, 0.7989], ["N", "2i", 0.4174, 0.2247, 0.3743], ["N", "2i", 0.4052, 0.0971, 0.8978], ["N", "2i", 0.4493, 0.54, 0.034], ["N", "2i", 0.4516, 0.322, 0.9598], ["H", "2i", 0.0307, 0.6034, 0.5951], ["H", "2i", 0.0405, 0.4864, 0.2067], ["H", "2i", 0.0645, 0.9009, 0.6039], ["H", "2i", 0.0866, 0.6849, 0.0428], ["H", "2i", 0.1405, 0.5188, 0.8378], ["H", "2i", 0.1329, 0.5332, 0.3668], ["H", "2i", 0.1904, 0.2791, 0.7652], ["H", "2i", 0.1624, 0.3278, 0.0668], ["H", "2i", 0.2356, 0.7806, 0.924], ["H", "2i", 0.3223, 0.7733, 0.1598], ["H", "2i", 0.4245, 0.0274, 0.2811], ["H", "2i", 0.5064, 0.5313, 0.6006], ["Br", "2i", 0.2617, 0.7338, 0.4312]], "relaxed_in": "r²SCAN+rVV10", "starting_structure": "a measured one from the Crystallography Open Database"}, "values": {"filled_shells": {"Fe 3d": {"electrons_per_atom": 6.5, "centre_eV": -0.9, "lower_mark_eV": -5.5, "upper_mark_eV": 0.0}, "C 2p": {"electrons_per_atom": 2.2, "centre_eV": -6.68, "lower_mark_eV": -10.5, "upper_mark_eV": -3.0}, "O 2p": {"electrons_per_atom": 5.0, "centre_eV": -5.49, "lower_mark_eV": -9.1, "upper_mark_eV": -3.0}, "N 2p": {"electrons_per_atom": 2.8, "centre_eV": -5.93, "lower_mark_eV": -10.0, "upper_mark_eV": -3.0}, "H 1s": {"electrons_per_atom": 0.5, "centre_eV": -8.43, "lower_mark_eV": -10.7, "upper_mark_eV": -6.2}, "Br 4p": {"electrons_per_atom": 5.7, "centre_eV": -1.8, "lower_mark_eV": -2.3, "upper_mark_eV": -1.7}}, "shares_within_0.3_eV_of_the_valence_band_top_percent": {"Fe 3d": 84, "O 2p": 6, "C 2p": 5, "N 2p": 4, "the rest": 1}, "shares_within_0.3_eV_of_the_conduction_band_bottom_percent": {"N 2p": 73, "C 2p": 21, "Fe 3d": 3, "Br 4p": 1, "the rest": 2}, "shares_of_the_highest_filled_state_percent": {"Fe 3d": 82, "O 2p": 8, "C 2p": 5, "N 2p": 3, "the rest": 1}, "shares_of_the_lowest_empty_state_percent": {"N 2p": 73, "C 2p": 24, "Br 4p": 1, "the rest": 2}}, "ground_state": {"method": "r²SCAN+rVV10", "program": "our DFT code", "energy_above_hull_meV_per_atom": 339, "magnetic_order": "none"}, "notes_on_the_results": {"notes": ["What a shell has below the lowest energy that is counted, as in the 2s bands of N, O and F, is left out, so its count can be short. That limit may run through a band here, so the marks and centres of C 2p and H 1s may depend on it.", "The remaining notes are on the crystal's structure and ground state.", "Its volume ends 6% smaller than in the measured structure from which it began. The calculation leaves out thermal and zero-point expansion.", "At its size, the gap in r²SCAN+rVV10 is typically 20 to 40% too narrow, by our tests, and can be under half the real one."]}, "run_times": {"this_property": ["Our DFT code, r²SCAN+rVV10 single point with density of states (69 atoms, 60 k-points, 280-point k-mesh for the density of states): 4.0 min on 16 vCPUs (AMD EPYC)."]}}